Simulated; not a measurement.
{"formula": "Y6Te3Se2", "space_group": "R-3m", "property": "Bader charges", "method": {"name": "r²SCAN+rVV10, with Bader's analysis of the density", "program": "our DFT code", "known_error": "In our tests on over 100 crystals, our DFT code's and VASP's mean charges of an element differed by 0.01 e in the median, and by about 0.3 e at most, in perchlorates, where our DFT code's match a calculation with all the electrons."}, "notes": ["Sites are numbered by element in the order of the structure's list, and are given only where an element's atoms differ by 0.05 e or more.", "A Bader charge is not an oxidation state: in a salt it's usually smaller, and in an alloy it also counts how the atoms share the space.", "Our own script averages the atoms' charges, and gives any maximum of the density on a bond between two like atoms of a non-metal or metalloid to those atoms.", "Electrons between the atoms, as in an electride, count as an atom's unless the density has a maximum there.", "The values leave out spin–orbit coupling."], "caution": "The crystal's structure or ground state is in some doubt; see the notes after the results.", "values": {"mean_charges_e": {"Y": 1.37, "Te": -1.57, "Se": -1.75}, "charges_of_unlike_sites_e": {"Y1": 1.68, "Y2": 0.82, "Y3": 1.61, "Te1": -1.68, "Te2": -1.51}, "mean_basin_volumes_Å3": {"Y": 20.6, "Te": 39.2, "Se": 32.4}}, "structure": {"cell": {"a": 4.128, "c": 62.264}, "sites": [["Y", "6c", 0, 0, 0.093], ["Y", "6c", 0, 0, 0.1893], ["Y", "6c", 0, 0, 0.3628], ["Te", "3a", 0, 0, 0], ["Te", "6c", 0, 0, 0.2722], ["Se", "6c", 0, 0, 0.4512]], "relaxed_in": "r²SCAN+rVV10", "starting_structure": "a calculated one from the Alexandria database"}, "ground_state": {"method": "r²SCAN+rVV10", "program": "our DFT code", "energy_above_hull_meV_per_atom": 75, "magnetic_order": "ferromagnetic", "kind_of_order_is_decided_in_this_method": false}, "notes_on_the_results": {"notes": ["The remaining notes are on the crystal's structure and ground state.", "The magnetic order is undecided, since the lowest states are too close to rank with confidence. DFT often gives a metal weak moments that the real one lacks, so this one's may not be real."]}, "run_times": {"this_property": ["Our DFT code, r²SCAN+rVV10 single point with Bader charges (11 atoms, 361 k-points, spin-polarised): 51 s on 16 vCPUs (Intel Xeon)."]}}